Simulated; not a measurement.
{"formula": "WMoS4", "space_group": "Amm2", "property": "self-trapping of a carrier as a small polaron", "of": {"carrier": "electron"}, "method": {"name": "r²SCAN+rVV10 supercell at one k-point, searched from several distortions in PBEsol, with the carrier's self-interaction avoided by taking its energy from an orbital of the distorted, neutral cell and its forces from a run with a twentieth of it", "program": "VASP 6.6.1, with our DFT code for the permittivities", "known_error": "In 34 cases in oxides and halides, of which only three were free holes, it agreed with measurement on whether a carrier traps itself."}, "notes": ["A starting distortion around a single atom was calculated for Mo and W, and for no other element.", "The values leave out spin–orbit coupling.", "The remaining notes are on the crystal's structure and ground state.", "The gap in r²SCAN+rVV10 is typically 20 to 30% too narrow, by our tests."], "caution": "The crystal's structure or ground state is in some doubt; see the notes after the results.", "structure": {"cell": {"a": 3.179, "b": 12.642, "c": 5.488}, "sites": [["W", "2a", 0, 0, 0], ["Mo", "2b", 0.5, 0, 0.4978], ["S", "4d", 0, 0.1233, 0.3319], ["S", "4e", 0.5, 0.1231, 0.8329]], "relaxed_in": "r²SCAN+rVV10", "starting_structure": "a calculated one from the Open Quantum Materials Database"}, "values": {"trapping_energy_eV": 0.0}, "ground_state": {"method": "r²SCAN+rVV10", "program": "our DFT code", "energy_above_hull_meV_per_atom": 3, "magnetic_order": "none"}, "notes_on_the_results": {"notes": ["The supercell has 54 atoms, and its images lie 9.5 Å apart. In that cell, at one mean-value k-point, away from Γ, VASP relaxed three starting distortions with PBEsol, in which none bound the electron, and then the likeliest of them with r²SCAN+rVV10. In r²SCAN+rVV10, at that k-point, the undistorted cell's lowest empty orbital is 60% on Mo, 31% on W and 9% on S, counting only what lies within spheres about the atoms, which would miss much of it if it is s-like.", "No self-trapped electron was found. From the likeliest starting structure it spread too far to count as localised in both functionals, even when the forces that it exerts on the atoms were artificially increased. So the trapping energy is given as 0. A large polaron, wider than the cell, isn't ruled out.", "The remaining notes are on the crystal's structure and ground state.", "The crystal's relaxation moved far from the starting structure."]}, "run_times": {"this_property": ["Our DFT code, r²SCAN single point, 2 runs (6 atoms): 4 s (105 k-points) and 7 s (324 k-points) on 4 vCPUs (AMD EPYC).", "Our DFT code, r²SCAN single point with band energies, 3 runs (6 atoms, 105 k-points): from 5 s (bands at 39 k-points) to 9 s (bands at 109 k-points) on 4 vCPUs (AMD EPYC), summing to 22 s.", "Our DFT code, r²SCAN DFPT Γ-point phonons, permittivity and Born charges with their ground state (6 atoms, 168 k-points, further k-points of its own for the field's response): 18 s on 16 vCPUs (AMD EPYC)."]}}